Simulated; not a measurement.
{"film": "amorphous In–Ga oxide (In:Ga = 2:1)", "defect": "an oxygen vacancy", "method": "Plane-wave PAW DFT in VASP 6.6.1, with the potentials In_d, Ga_d_GW, Zn, O and H, at 450 eV, in a periodic amorphous cell of about 72 metal atoms, made self-consistent at the one k-point (¼, ¼, ¼). Each run begins with a rough one in PBEsol, which in a charged cell gives a BRMIX warning, as it starts from neutral atoms. Every run is a single point at a structure that r²SCAN relaxed in our DFT code, in a cell that a learned potential had quenched. A defect's structure is a minimum from a search about one site. It needn't be the lowest there, nor its charge the stable one. The cell has one defect for about 100 O, and a uniform background cancels any charge. Its O are matched to the perfect film's by the least movement, which also names any vacant site, and a distance from the defect is from the nearest of that site and its H. r²SCAN and LAK are meta-GGAs, and HSE06 is a screened hybrid. A shift is a core electron's binding energy, as XPS sees it, less its element's mean in the perfect cell. An initial-state shift has no hole, and is that of the depth of r²SCAN's 1s level, for the metals too. A shift with the hole comes from the cost in total energy of taking an electron from one atom's O 1s, In 3d, Ga 2p or Zn 2p shell and out of the cell, while the valence electrons relax, without spin, and the atoms and the other core electrons are held. That cost less the 1s level's depth is set against its mean over eight O, or two atoms of that metal, drawn at random from the perfect cell, and the difference is added to the initial-state shift. A defect's cell is aligned with the perfect one on the levels of the half of the atoms that lie furthest from the defect. The atoms described are any hydroxyl's O, the nearest metal to any H on metal and, where electrons are trapped, the nearby metal or pair of metals whose spheres gain most s electrons in r²SCAN. Beside an H, those must also match the metals that hold the electrons in our DFT code. If that leaves no O or no metal, the most changed one is added, which is that within 4 Å whose 1s level the defect moves most, up or down. In, Ga and Zn count as bonded to O within 2.65, 2.35 and 2.5 Å, and to H within 2.45, 2.2 and 2.25, and H to O within 1.3.", "film's_making": "The film is modelled by 8 cubic, periodic and stoichiometric cells of 180 atoms, with no surface and no hydrogen of their own. A learned potential cooled each from a melt, at 10 K/ps from 1,900 to 700 K, at no pressure. r²SCAN relaxed the cells to zero pressure, though a cube keeps a shear stress of about 1 GPa, and aged them: it put a vacancy (neutral, and +2) or a proton at each O, or a hydride beside each metal atom, relaxed, undid that and relaxed again, and kept any form that was over 0.04 eV lower with no O–O or metal–metal bond. A wider search can still find lower ones. A sputtered or ALD film isn't made so, and its structure may differ.", "known_errors": "An initial-state shift can have the wrong sign beside a defect: in our first 450 or so defects, r²SCAN's hole added 0.4 to 1.0 eV at a hydroxyl, and took 0.3 to 1.0 eV from a metal with trapped electrons, 0.2 ± 0.1 from a hydride's metal and 0.1 ± 0.2 from an O beside a vacancy. Beside a charged defect that was alone, with no free carriers, the shifts would be roughly 0.2 eV higher for each positive charge and lower for each negative one, which can be 100% of them, and that isn't added. The few drawn atoms leave the zero of the shifts with a hole unsure by about 0.04 eV, or 8% of a shift of 0.5 eV. In five defects' cells, a cutoff of 600 eV or four k-points moved r²SCAN's shifts by at most 0.01 eV, or 2% of their mean size. Between gases, such shifts were within about 5% of those of PySCF with all electrons, though each metal had only two or three gases. No larger cell was tried, and no second code has repeated a film.", "lab_check": "Against hydroxyls' measured O 1s shifts in eight crystalline hydroxides and oxyhydroxides, r²SCAN's were 14% (0.16 eV) off on average, mostly too small, which passes our bar of 25%. LAK's and HSE06's were 12% off. In amorphous InGaZnO₄, ZnGa₂O₄ and ZnAl₂O₄, seven separations of O 1s from a metal's line, less the same in that metal's own oxide, were 92% (0.23 eV) off in r²SCAN, which misses that bar, though the sources themselves scatter by 0.1 to 0.3 eV. The shifts of metal–metal bonds in GaSe and InSe had the right sign and were 33% too small, but are too few for a test. No shift at a vacancy or a hydride was checked.", "series": "XPS shifts: oxygen vacancies in amorphous In–Ga oxide (In:Ga = 2:1)", "cell": {"name": "cell 6, site 78", "atoms_with_no_defect": "In48 Ga24 O108", "side_Å": 13.28, "film's_density_g/cm³": 6.44}, "charge": "0", "metals_about_the_vacant_site_in_the_perfect_film": "In4", "atoms_within_4_Å_of_the_defect_or_described_below,_by_their_numbers_in_this_cell,_xyz_in_Å": "the vacant site: 0.00 0.00 0.00; In 15: 1.48 1.01 -0.19; In 9: -1.18 1.69 -0.26; In 13: -1.19 -0.94 1.70; O 133: 0.41 -2.04 0.98; O 130: 1.82 -0.44 -1.70; In 24: 1.00 -2.33 -0.99; O 100: -2.38 0.82 1.58; O 115: 0.07 0.42 3.04; O 112: 2.67 0.58 1.49; O 131: -2.83 0.77 -1.31; O 153: -0.28 2.53 -2.16; O 79: -1.82 -2.16 -2.06; O 108: -0.75 3.18 1.42; O 166: -2.67 -2.19 0.95; O 97: 1.95 3.10 -0.13; Ga 49: 1.78 1.11 3.01; Ga 50: -2.63 -0.53 -2.60; In 12: 0.36 1.19 -3.65; Ga 57: 2.03 -2.76 1.93; O 159: -1.32 0.02 -3.74", "about_this_form": ["In r²SCAN this form's highest filled level lies 0.3 to 0.7 eV under the conduction edge. ", "The perfect film here is a lower form of the cell, to which the search for this defect led, though the drawn atoms are the first form's."], "atoms": [{"line": "O 1s of atom 97", "is": "the most changed O within 4 Å", "neighbours_(and_how_many_O_each_metal_has)": "In at 2.12 Å (6 O), In at 2.15 Å (3 O), In at 2.19 Å (6 O)", "from_the_defect_Å": 3.67, "in_the_perfect_film": "In at 2.04 Å (4 O), In at 2.14 Å (6 O), In at 2.22 Å (6 O)", "moved_from_there_Å": 0.04, "initial-state_shift_in_r²SCAN_eV": -0.03, "of_which_the_change_from_the_perfect_film_eV": -0.37, "shift_with_the_hole_eV": {"r²SCAN": -0.38, "LAK": -0.4, "HSE06": -0.4}}, {"line": "In 3d of atom 15", "is": "a metal with a share of the trapped electrons", "neighbours": "O at 2.11, 2.12 and 2.15 Å; nearest metal In at 2.75 Å", "from_the_defect_Å": 1.8, "in_the_perfect_film": "O at 2.04, 2.04, 2.10 and 2.16 Å; nearest metal In at 3.18 Å", "moved_from_there_Å": 0.37, "s_electrons_gained_in_r²SCAN": 0.11, "initial-state_shift_in_r²SCAN_eV": 0.62, "of_which_the_change_from_the_perfect_film_eV": -0.17, "shift_with_the_hole_eV": {"r²SCAN": 0.0, "LAK": -0.02, "HSE06": 0.0}}, {"line": "In 3d of atom 9", "is": "a metal with a share of the trapped electrons", "neighbours": "O at 2.16, 2.19, 2.26, 2.29 and 2.35 Å; nearest metal In at 2.75 Å", "from_the_defect_Å": 2.08, "in_the_perfect_film": "O at 2.12, 2.14, 2.18, 2.18, 2.23 and 2.27 Å; nearest metal Ga at 3.17 Å", "moved_from_there_Å": 0.15, "s_electrons_gained_in_r²SCAN": 0.1, "initial-state_shift_in_r²SCAN_eV": 0.17, "of_which_the_change_from_the_perfect_film_eV": 0.24, "shift_with_the_hole_eV": {"r²SCAN": -0.39, "LAK": -0.41, "HSE06": -0.43}}], "other_atoms_within_4_Å": {"columns": "the atom (and its neighbours), its distance from the defect in Å, its initial-state shift in r²SCAN, and the change in that from the perfect film, in eV", "rows": ["In 13 (5 O, was 6 O) 2.28 0.28 0.20", "O 133 (In2Ga, was In3Ga) 2.30 0.26 0.01", "O 130 (In2Ga) 2.53 0.35 -0.08", "In 24 (5 O) 2.72 0.39 -0.08", "O 100 (In4) 2.97 0.35 0.09", "O 115 (In2Ga2) 3.07 0.32 -0.03", "O 112 (InGa2) 3.12 0.43 -0.09", "O 131 (In2Ga) 3.21 -0.10 0.03", "O 153 (In4) 3.34 -0.23 -0.21", "O 79 (In2Ga) 3.49 0.09 0.17", "O 108 (In3Ga) 3.56 -0.11 -0.22", "O 166 (In2Ga) 3.59 -0.04 0.12", "Ga 49 (4 O) 3.67 0.22 -0.04", "Ga 50 (4 O) 3.73 -0.35 0.04", "In 12 (5 O) 3.86 -0.06 -0.17", "Ga 57 (5 O) 3.93 0.19 0.09", "O 159 (In2Ga) 3.97 -0.50 -0.04"]}, "initial-state_shifts_in_r²SCAN_of_the_cell's_107_O": {"mean_change_from_the_perfect_film_of_the_12_within_4_Å_eV": -0.05, "greatest_eV": {"here": 0.9, "at_the_same_sites_in_the_perfect_film": 0.72}, "number_over_+0.8_eV": {"here": 1, "at_the_same_sites_in_the_perfect_film": 0}}, "mean_seconds_for_one_hole_on_16_vCPUs,_with_the_last_two_starting_from_r²SCAN's_orbitals": {"the start in PBEsol": 288, "r²SCAN": 415, "LAK": 612, "HSE06": 2991}, "run_times": ["r²SCAN ground state, with core levels and field gradients, in VASP, 2 runs (179 to 180 atoms): 432 to 879 s each on 16 vCPUs (AMD EPYC).", "single points with a core hole in r²SCAN, then LAK, then HSE06, in VASP, 3 runs (179 atoms): 3,019 to 4,990 s each on 16 vCPUs (AMD EPYC).", "LAK ground state, with core levels and field gradients, in VASP (179 atoms): 1,456 s on 16 vCPUs (AMD EPYC).", "HSE06 ground state, with core levels and field gradients, in VASP (179 atoms): 2,928 s on 16 vCPUs (AMD EPYC)."]}